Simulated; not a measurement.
{"formula": "OsSb2", "space_group": "Pnnm", "property": "orbital make-up of the electronic states", "method": {"name": "r²SCAN, with Löwdin's projections of the states", "program": "our DFT code", "known_error": "In our tests on 61 crystals, our DFT code and VASP agreed within 0.05 eV on a centre and 1 point on a share nine times in ten, but another choice of orbitals often changes a share by 10 to 60% of itself, and typically moves a centre by 0.1 eV, or by 0.3 for an early metal's d and 0.7 for a metal's p."}, "notes": ["Our DFT code projects the states on free atoms' orbitals, made orthogonal by Löwdin's method, and our own script averages over energy, so counts and shares are approximate.", "A shell's centre is the mean energy of the middle 80% of its filled states, over all its element's atoms, and its marks are the means around their 10% and 90% points. Its count includes its share of the bonds, so a formally empty shell has one too.", "Energies are from the valence-band top, and states are counted down to −12 eV, or −17 for Sb 5s and Sb 5p. A shell may have gaps between its marks, so its centre is a mean and needn't be a level. Weight in a distant band can pull a mark far out, and the centre too.", "The shares of the highest filled and the lowest empty state are means over any states that are degenerate with them. Those within 0.3 eV can differ, since a flatter band nearby can outweigh that state.", "The rest of the states lies in shells that aren't named, such as most elements' outer s, or in no orbital, as between the atoms. Most metals' empty p shells aren't projected on, so their neighbours' counts and shares take in part of that weight.", "These states are calculated without spin–orbit coupling, which would split Os 5d and Sb 5p."], "caution": "The crystal's structure or ground state is in some doubt; see the notes after the results.", "structure": {"cell": {"a": 5.967, "b": 6.723, "c": 3.243}, "sites": [["Os", "2a", 0, 0, 0], ["Sb", "4g", 0.1819, 0.3589, 0]], "relaxed_in": "r²SCAN", "starting_structure": "a measured one from the Crystallography Open Database"}, "values": {"filled_shells": {"Os 5d": {"electrons_per_atom": 7.3, "centre_eV": -2.28, "lower_mark_eV": -5.1, "upper_mark_eV": -0.6}, "Sb 5s": {"electrons_per_atom": 1.6, "centre_eV": -9.38, "lower_mark_eV": -11.5, "upper_mark_eV": -4.6}, "Sb 5p": {"electrons_per_atom": 3.2, "centre_eV": -3.3, "lower_mark_eV": -7.1, "upper_mark_eV": -0.8}}, "shares_within_0.3_eV_of_the_valence_band_top_percent": {"Sb 5p": 50, "Os 5d": 45, "Sb 5s": 2, "the rest": 4}, "shares_within_0.3_eV_of_the_conduction_band_bottom_percent": {"Os 5d": 62, "Sb 5p": 33, "Sb 5s": 3, "the rest": 2}, "shares_of_the_highest_filled_state_percent": {"Sb 5p": 75, "Os 5d": 17, "Sb 5s": 3, "the rest": 5}, "shares_of_the_lowest_empty_state_percent": {"Os 5d": 63, "Sb 5p": 34, "Sb 5s": 2, "the rest": 1}}, "ground_state": {"method": "r²SCAN", "program": "our DFT code", "energy_above_hull_meV_per_atom": 0, "magnetic_order": "none"}, "notes_on_the_results": {"notes": ["The remaining notes are on the crystal's structure and ground state.", "Without spin–orbit coupling, a narrow gap in r²SCAN of a compound of Sb, Te, Hg or Tl can be too wide as well as too narrow."]}, "run_times": {"this_property": ["Our DFT code, r²SCAN single point with density of states (6 atoms, 225 k-points, 1,530-point k-mesh for the density of states): 13 s on 16 vCPUs (AMD EPYC)."]}}